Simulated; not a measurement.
{"subject": "A step of wet etching: the Si–N bond of Si(OSiH₃)₂(NH₂)–NHSiH₃, attacked in water by F⁻ with NH₄⁺, with 3 further water molecules", "context": "The cluster is a free molecule that stands for one site of silicon oxynitride, with no lattice to hold it. The etchant is met in ammonium fluoride. Clusters and etchants are crossed systematically, so this needn't be a workable etch, and one step's rate isn't a film's etch rate.", "cluster_smiles": "N[Si:1](O[SiH3])(O[SiH3])[NH:2][SiH3]", "etchant_smiles": "[F-:3].[NH4+]", "numbered_atoms": "1 is the centre, 2 leaves it, and 3 or an atom like it attacks. Protons on N, O, S and halogens are free to move, so the names are of the starting forms.", "total_charge": 0, "method": {"search": "A learned potential (OrbMol-v2), with a correction for the solvent that we fitted to DFT, searched at random for the complexes, intermediates and saddles, with protons passing directly or by way of the other molecules. It kept only paths on which the named etchant breaks the named bond, though a water may bind the centre too, and which leave the cluster's other bonds whole. So an attack by another of the molecules, on another bond or on a capping group may be faster. Most of that search ran on a quicker network that we taught to copy the potential, which then refined the lowest. All structures are closed shells, so no path by way of radicals, or of the solid's own electrons and holes, was searched.", "structures_and_vibrations": "B3LYP-D4 in PySCF, in a C-PCM continuum of water with SMD's radii (but at least 2 Å for metals), then converged the lowest candidates, followed each saddle downhill to both its ends by relaxations in short steps, and gave the vibrations, by differences of its forces. Its basis is def2-SVP on H to F, and def2-TZVP on heavier atoms without the main groups' f functions, with diffuse functions on N, chalcogens and halogens. Every structure, vibration and energy here is from DFT or beyond. ", "energies": "Final energies are single points by PySCF, in the def2-TZVPD basis with density fitting, in SMD's continuum of water at 25 °C, with SMD18's radii for Br and I and at least 2 Å for each metal. Elements past Kr have def2's scalar-relativistic core potentials, and there is no other relativity, no spin–orbit coupling and no counterpoise correction. The second continuum is C-PCM, with 1.2 times the van der Waals radii (1.32 Å for H, and at least 2.4 Å for metals) and no surface tensions. The values in a vacuum are on the same structures. There most ions with two or more negative charges don't bind their last electrons, which only the basis holds in. CCSD(T) is a composite estimate of its basis limit in a vacuum, with ωB97M-V's solvation energy added: Hartree–Fock in quadruple zeta, MP2's correlation extrapolated from triple and quadruple zeta (both by PySCF), and Psi4's DLPNO-CCSD(T) less its local MP2 in triple zeta, with its normal cut-offs, but for a tight one on pairs and looser ones on triples. The bases are jun-cc-pV(n+d)Z for H, B to F and Al to Cl, cc-pwCVnZ for the d block, and aug-cc-pwCVnZ less its highest diffuse shell for the heavier p block, with core potentials from Cu on. The d block's outer cores and the heavier p block's d shells are correlated, and other cores are frozen. On 14 small reactions of ours, the local approximation was 0.014 eV (0.6% of their mean size) from canonical CCSD(T) on average, and at most 0.04 eV (3%), and bound every complex a little too weakly.", "charges_and_bond_orders": "Charges, Wiberg's bond orders (both in intrinsic atomic orbitals) and frontier levels are ωB97M-V's in SMD. Atoms are numbered by their lines in that point's own structure, and angles are in degrees.", "free_energies": "A free energy adds to each method's energy the zero-point and thermal terms of a rigid rotor and harmonic oscillator, with Grimme's free-rotor entropy for soft modes, at 1 mol/L. Each state is the lowest arrangement that was found for it, with no symmetry number or entropy of conformers, so values are for one bond. Changes of conformer and of hydrogen bonds, the moves of protons away from an intermediate's centre or within the reactants' and products' complexes, and a metal's uptake of water are all taken to be fast.", "barriers_and_rates": "The barrier is the largest rise in free energy along the path, from the separate reactants, their complex, or any intermediate that is reached before that rise's top. B3LYP-D4, with estimated thermal terms, judges which minima off the path are so reached. But where such a minimum seemed deep enough to raise the barrier, and its way in lay within about 30 kJ/mol of that top, ωB97M-V at 25 °C settles it for all methods. Every method's barrier is along the path that is lowest by ωB97M-V, which needn't be its own lowest. Rates are Eyring's, with no tunnelling or recrossing. The continuum is that of pure water at 25 °C at every temperature, which is a rough stand-in for a hot or concentrated bath, and its own entropy is counted in the energy. Bringing molecules together costs a gas's entropy here, so a barrier from the separate reactants probably grows too fast with temperature, by roughly 15 kJ/mol in 100 K, and these rates give no reliable activation energy."}, "known_errors": "These calculations missed their check against measurements, in every method. On 31 measured rates of molecules in water, ωB97M-V's barriers are 13 kJ/mol (17%) off on average, which is over a hundredfold in rate. It orders 49 of 53 clearly different pairs of molecules' rates rightly, but its differences are about as far off as the measured ones are large. Against 19 etch rates of Si, Ge and their compounds, each taken as one site's barrier, it's 27 kJ/mol (30%) off, and orders only 16 of 21 clear pairs rightly, so it doesn't predict selectivities. Its 22 activation energies are 30 kJ/mol (51%) too low on average. No molecule tested an oxidation, fluoride's attack on Si, or any bond of Si or Ge but Si–O, and nothing tested HfO₂, ZrO₂, a low-k film or any III–V compound but AlN. For Si–N bonds, ωB97M-V's barriers are 38 kJ/mol (40%) too low on average against six etch rates of silicon nitride, and they wrongly make it faster than silica in dilute HF. In our own tests, three new searches in place of the one, with an earlier and less thorough way of following them up, moved 102 barriers by 4 kJ/mol (6%) on average, 13 of them by over 10, and by at most 26. Converging and vibrating the structures again in a triple-zeta basis on every atom moved 21 smaller cases' barriers by 1.2 kJ/mol (1.4%) on average, and by at most 4. The forces leave out the grid's response. Adding it, on a finer grid, moved 34 structures' free energies by 0.3 kJ/mol on average (0.4% of a typical barrier), and by at most 3.", "separate_reactants": {"about": "The zero of every level is the cluster alone at 1 mol/L, and the etchant together with its waters at 1 mol/L, each in the continuum. That leaves out the coming together of F⁻ and NH₄⁺ from a dilute bath, whose free energy is −6 kJ/mol by ωB97M-V at 1 mol/L, from three waters round each. The etchant's waters are arranged as in a further search, for forms with fewer hydrogen bonds, whose softer vibrations lower the free energy. ", "cluster": {"centre": "Si2", "centre's_charge": 1.84, "centre's_neighbours": [{"atoms": "Si2–N3", "group": "NH(Si), which leaves", "length_ang": 1.706, "bond_order": 0.78, "charge": -1.2, "hydrogen_bonds_accepted": 0}, {"atoms": "Si2–N1", "group": "NH₂", "length_ang": 1.695, "bond_order": 0.85, "charge": -1.05, "hydrogen_bonds_accepted": 0, "angle_from_the_leaving_atom": 111}, {"atoms": "Si2–O5", "group": "O(Si)", "length_ang": 1.646, "bond_order": 0.68, "charge": -1.02, "hydrogen_bonds_accepted": 0, "angle_from_the_leaving_atom": 103}, {"atoms": "Si2–O7", "group": "O(Si)", "length_ang": 1.642, "bond_order": 0.7, "charge": -1.02, "hydrogen_bonds_accepted": 0, "angle_from_the_leaving_atom": 114}], "highest_filled_eV": -9.885, "lowest_empty_eV": 0.832}, "etchant_with_its_waters": {"molecules": "F⁻ + NH₄⁺ + 3 H₂O", "highest_filled_eV": -11.274, "imaginary_modes_counted_as_real_per_cm": ["50i", "33i", "23i", "15i"]}}, "mechanism": "associative: the centre takes a new group, and the bond breaks afterwards", "lowest_path_found": [{"point": "the reactants' complex", "molecules": "Si₄H₁₂N₂O₂ + F⁻ + NH₄⁺ + 3 H₂O", "free_energy_at_25_C_kJ_per_mol": {"ωB97M-V": 41.1, "PBE0-D3(BJ)": 33.1, "r²SCAN-D4": 33.9, "LC-ωPBE-D3(BJ)": 41.7, "ωB97M-V in C-PCM": 40.2}, "energy_without_thermal_terms_by_ωB97M-V_kJ_per_mol": -41.2, "centre": "Si2", "centre's_charge": 1.84, "centre's_neighbours": [{"atoms": "Si2–N7", "group": "NH(Si), which leaves", "length_ang": 1.694, "bond_order": 0.81, "charge": -1.2, "hydrogen_bonds_accepted": 0}, {"atoms": "Si2–N1", "group": "NH₂", "length_ang": 1.711, "bond_order": 0.8, "charge": -1.02, "hydrogen_bonds_accepted": 1, "angle_from_the_leaving_atom": 110}, {"atoms": "Si2–O3", "group": "O(Si)", "length_ang": 1.652, "bond_order": 0.69, "charge": -1.01, "hydrogen_bonds_accepted": 1, "angle_from_the_leaving_atom": 114}, {"atoms": "Si2–O5", "group": "O(Si)", "length_ang": 1.639, "bond_order": 0.7, "charge": -1.01, "hydrogen_bonds_accepted": 0, "angle_from_the_leaving_atom": 107}]}, {"point": "saddle 1", "what": "Between the two ends of its descents, Si2–F9 forms.", "unstable_mode_per_cm": "86i", "that_mode_mostly_changes": ["Si2–F9"], "free_energy_at_25_C_kJ_per_mol": {"ωB97M-V": 49.9, "PBE0-D3(BJ)": 51.4, "r²SCAN-D4": 45.4, "LC-ωPBE-D3(BJ)": 57.2, "ωB97M-V in C-PCM": 46.0}, "energy_without_thermal_terms_by_ωB97M-V_kJ_per_mol": -38.3, "centre": "Si2", "centre's_charge": 1.82, "centre's_neighbours": [{"atoms": "Si2–N7", "group": "NH(Si), which leaves", "length_ang": 1.713, "bond_order": 0.78, "charge": -1.19, "hydrogen_bonds_accepted": 0}, {"atoms": "Si2–N1", "group": "NH₂", "length_ang": 1.732, "bond_order": 0.76, "charge": -1.0, "hydrogen_bonds_accepted": 1, "angle_from_the_leaving_atom": 121}, {"atoms": "Si2–O3", "group": "O(Si)", "length_ang": 1.647, "bond_order": 0.7, "charge": -1.01, "hydrogen_bonds_accepted": 0, "angle_from_the_leaving_atom": 116}, {"atoms": "Si2–O5", "group": "O(Si)", "length_ang": 1.672, "bond_order": 0.65, "charge": -1.02, "hydrogen_bonds_accepted": 0, "angle_from_the_leaving_atom": 100}, {"atoms": "Si2–F9", "group": "F", "length_ang": 2.409, "bond_order": 0.14, "charge": -0.67, "hydrogen_bonds_accepted": 2, "angle_from_the_leaving_atom": 79}]}, {"point": "intermediate 1", "what": "an adduct", "molecules": "Si₄H₁₂N₂O₂F⁻ + NH₄⁺ + 3 H₂O", "free_energy_at_25_C_kJ_per_mol": {"ωB97M-V": 31.7, "PBE0-D3(BJ)": 33.6, "r²SCAN-D4": 28.4, "LC-ωPBE-D3(BJ)": 39.1, "ωB97M-V in C-PCM": 26.2}, "energy_without_thermal_terms_by_ωB97M-V_kJ_per_mol": -61.2, "centre": "Si2", "centre's_charge": 1.8, "centre's_neighbours": [{"atoms": "Si2–N7", "group": "NH(Si), which leaves", "length_ang": 1.737, "bond_order": 0.75, "charge": -1.18, "hydrogen_bonds_accepted": 0}, {"atoms": "Si2–N1", "group": "NH₂", "length_ang": 1.751, "bond_order": 0.73, "charge": -1.0, "hydrogen_bonds_accepted": 1, "angle_from_the_leaving_atom": 123}, {"atoms": "Si2–O3", "group": "O(Si)", "length_ang": 1.682, "bond_order": 0.65, "charge": -1.01, "hydrogen_bonds_accepted": 0, "angle_from_the_leaving_atom": 119}, {"atoms": "Si2–O5", "group": "O(Si)", "length_ang": 1.779, "bond_order": 0.5, "charge": -1.01, "hydrogen_bonds_accepted": 1, "angle_from_the_leaving_atom": 90}, {"atoms": "Si2–F9", "group": "F", "length_ang": 1.799, "bond_order": 0.41, "charge": -0.62, "hydrogen_bonds_accepted": 1, "angle_from_the_leaving_atom": 89}]}, {"point": "saddle 2", "what": "Between the two ends of its descents, H27 moves from N10 to N1.", "unstable_mode_per_cm": "1067i", "that_mode_mostly_changes": ["N10–H27", "N1–H27"], "free_energy_at_25_C_kJ_per_mol": {"ωB97M-V": 36.1, "PBE0-D3(BJ)": 32.5, "r²SCAN-D4": 25.3, "LC-ωPBE-D3(BJ)": 38.9, "ωB97M-V in C-PCM": 34.0}, "energy_without_thermal_terms_by_ωB97M-V_kJ_per_mol": -38.2, "centre": "Si2", "centre's_charge": 1.83, "centre's_neighbours": [{"atoms": "Si2–N7", "group": "NH(Si), which leaves", "length_ang": 1.723, "bond_order": 0.78, "charge": -1.17, "hydrogen_bonds_accepted": 0}, {"atoms": "Si2–N1", "group": "NH₃", "length_ang": 1.806, "bond_order": 0.61, "charge": -0.88, "hydrogen_bonds_accepted": 0, "angle_from_the_leaving_atom": 119}, {"atoms": "Si2–O3", "group": "O(Si)", "length_ang": 1.669, "bond_order": 0.68, "charge": -1.0, "hydrogen_bonds_accepted": 0, "angle_from_the_leaving_atom": 124}, {"atoms": "Si2–O5", "group": "O(Si)", "length_ang": 1.752, "bond_order": 0.55, "charge": -1.01, "hydrogen_bonds_accepted": 1, "angle_from_the_leaving_atom": 94}, {"atoms": "Si2–F9", "group": "F", "length_ang": 1.797, "bond_order": 0.41, "charge": -0.61, "hydrogen_bonds_accepted": 1, "angle_from_the_leaving_atom": 87}], "other_changing_bonds": [{"atoms": "N1–H27", "length_ang": 1.276, "bond_order": 0.45}, {"atoms": "N10–H27", "length_ang": 1.331, "bond_order": 0.41}]}, {"point": "intermediate 2", "what": "an adduct", "molecules": "Si₄H₁₃N₂O₂F + NH₃ + 3 H₂O", "free_energy_at_25_C_kJ_per_mol": {"ωB97M-V": 15.1, "PBE0-D3(BJ)": 18.3, "r²SCAN-D4": 13.2, "LC-ωPBE-D3(BJ)": 23.8, "ωB97M-V in C-PCM": 9.1}, "energy_without_thermal_terms_by_ωB97M-V_kJ_per_mol": -71.6, "centre": "Si2", "centre's_charge": 1.84, "centre's_neighbours": [{"atoms": "Si2–N7", "group": "NH(Si), which leaves", "length_ang": 1.722, "bond_order": 0.78, "charge": -1.18, "hydrogen_bonds_accepted": 0}, {"atoms": "Si2–N1", "group": "NH₃", "length_ang": 1.957, "bond_order": 0.45, "charge": -0.77, "hydrogen_bonds_accepted": 0, "angle_from_the_leaving_atom": 90}, {"atoms": "Si2–O3", "group": "O(Si)", "length_ang": 1.668, "bond_order": 0.67, "charge": -1.02, "hydrogen_bonds_accepted": 0, "angle_from_the_leaving_atom": 123}, {"atoms": "Si2–O5", "group": "O(Si)", "length_ang": 1.734, "bond_order": 0.56, "charge": -1.01, "hydrogen_bonds_accepted": 0, "angle_from_the_leaving_atom": 92}, {"atoms": "Si2–F9", "group": "F", "length_ang": 1.667, "bond_order": 0.55, "charge": -0.58, "hydrogen_bonds_accepted": 1, "angle_from_the_leaving_atom": 122}]}, {"point": "saddle 3", "what": "Between the two ends of its descents, Si2–O12 forms.", "unstable_mode_per_cm": "69i", "that_mode_mostly_changes": ["Si2–O12"], "free_energy_at_25_C_kJ_per_mol": {"ωB97M-V": 48.6, "PBE0-D3(BJ)": 57.1, "r²SCAN-D4": 49.2, "LC-ωPBE-D3(BJ)": 59.6, "ωB97M-V in C-PCM": 43.4}, "energy_without_thermal_terms_by_ωB97M-V_kJ_per_mol": -38.5, "centre": "Si2", "centre's_charge": 1.82, "centre's_neighbours": [{"atoms": "Si2–N7", "group": "NH(Si), which leaves", "length_ang": 1.749, "bond_order": 0.73, "charge": -1.17, "hydrogen_bonds_accepted": 0}, {"atoms": "Si2–N1", "group": "NH₃", "length_ang": 1.942, "bond_order": 0.47, "charge": -0.76, "hydrogen_bonds_accepted": 0, "angle_from_the_leaving_atom": 90}, {"atoms": "Si2–O3", "group": "O(Si)", "length_ang": 1.7, "bond_order": 0.6, "charge": -1.0, "hydrogen_bonds_accepted": 1, "angle_from_the_leaving_atom": 105}, {"atoms": "Si2–O5", "group": "O(Si)", "length_ang": 1.706, "bond_order": 0.61, "charge": -1.0, "hydrogen_bonds_accepted": 0, "angle_from_the_leaving_atom": 90}, {"atoms": "Si2–F9", "group": "F", "length_ang": 1.702, "bond_order": 0.52, "charge": -0.61, "hydrogen_bonds_accepted": 0, "angle_from_the_leaving_atom": 158}, {"atoms": "Si2–O12", "group": "OH₂", "length_ang": 2.594, "bond_order": 0.12, "charge": -0.79, "hydrogen_bonds_accepted": 0, "angle_from_the_leaving_atom": 84}]}, {"point": "intermediate 3", "what": "an adduct", "molecules": "Si₄H₁₅N₂O₃F + NH₃ + 2 H₂O", "free_energy_at_25_C_kJ_per_mol": {"ωB97M-V": 36.0, "PBE0-D3(BJ)": 42.0, "r²SCAN-D4": 31.6, "LC-ωPBE-D3(BJ)": 40.5, "ωB97M-V in C-PCM": 32.8}, "energy_without_thermal_terms_by_ωB97M-V_kJ_per_mol": -57.9, "centre": "Si2", "centre's_charge": 1.79, "centre's_neighbours": [{"atoms": "Si2–N7", "group": "NH(Si), which leaves", "length_ang": 1.785, "bond_order": 0.65, "charge": -1.17, "hydrogen_bonds_accepted": 0}, {"atoms": "Si2–N1", "group": "NH₃", "length_ang": 1.978, "bond_order": 0.43, "charge": -0.74, "hydrogen_bonds_accepted": 0, "angle_from_the_leaving_atom": 176}, {"atoms": "Si2–O3", "group": "O(Si)", "length_ang": 1.744, "bond_order": 0.56, "charge": -1.03, "hydrogen_bonds_accepted": 0, "angle_from_the_leaving_atom": 97}, {"atoms": "Si2–O5", "group": "O(Si)", "length_ang": 1.761, "bond_order": 0.53, "charge": -1.01, "hydrogen_bonds_accepted": 1, "angle_from_the_leaving_atom": 93}, {"atoms": "Si2–F9", "group": "F", "length_ang": 1.734, "bond_order": 0.47, "charge": -0.61, "hydrogen_bonds_accepted": 1, "angle_from_the_leaving_atom": 92}, {"atoms": "Si2–O12", "group": "OH₂", "length_ang": 1.905, "bond_order": 0.41, "charge": -0.73, "hydrogen_bonds_accepted": 0, "angle_from_the_leaving_atom": 94}]}, {"point": "saddle 4", "what": "Between the two ends of its descents, H32 moves from O12 to N10.", "unstable_mode_per_cm": "503i", "that_mode_mostly_changes": ["N10–H32", "O12–H32"], "free_energy_at_25_C_kJ_per_mol": {"ωB97M-V": 39.5, "PBE0-D3(BJ)": 43.6, "r²SCAN-D4": 31.2, "LC-ωPBE-D3(BJ)": 43.9, "ωB97M-V in C-PCM": 34.1}, "energy_without_thermal_terms_by_ωB97M-V_kJ_per_mol": -48.2, "centre": "Si2", "centre's_charge": 1.79, "centre's_neighbours": [{"atoms": "Si2–N7", "group": "NH(Si), which leaves", "length_ang": 1.784, "bond_order": 0.65, "charge": -1.19, "hydrogen_bonds_accepted": 0}, {"atoms": "Si2–N1", "group": "NH₃", "length_ang": 1.971, "bond_order": 0.44, "charge": -0.75, "hydrogen_bonds_accepted": 0, "angle_from_the_leaving_atom": 91}, {"atoms": "Si2–O3", "group": "O(Si)", "length_ang": 1.77, "bond_order": 0.53, "charge": -1.0, "hydrogen_bonds_accepted": 1, "angle_from_the_leaving_atom": 97}, {"atoms": "Si2–O5", "group": "O(Si)", "length_ang": 1.732, "bond_order": 0.57, "charge": -1.01, "hydrogen_bonds_accepted": 0, "angle_from_the_leaving_atom": 91}, {"atoms": "Si2–F9", "group": "F", "length_ang": 1.748, "bond_order": 0.46, "charge": -0.63, "hydrogen_bonds_accepted": 0, "angle_from_the_leaving_atom": 174}, {"atoms": "Si2–O12", "group": "OH₂", "length_ang": 1.893, "bond_order": 0.42, "charge": -0.76, "hydrogen_bonds_accepted": 0, "angle_from_the_leaving_atom": 91}], "other_changing_bonds": [{"atoms": "N10–H32", "length_ang": 1.353, "bond_order": 0.38}, {"atoms": "O12–H32", "length_ang": 1.156, "bond_order": 0.47}]}, {"point": "intermediate 4", "what": "an adduct", "molecules": "Si₄H₁₄N₂O₃F⁻ + NH₄⁺ + 2 H₂O", "free_energy_at_25_C_kJ_per_mol": {"ωB97M-V": 31.6, "PBE0-D3(BJ)": 37.5, "r²SCAN-D4": 26.8, "LC-ωPBE-D3(BJ)": 34.9, "ωB97M-V in C-PCM": 30.0}, "energy_without_thermal_terms_by_ωB97M-V_kJ_per_mol": -69.3, "centre": "Si2", "centre's_charge": 1.78, "centre's_neighbours": [{"atoms": "Si2–N7", "group": "NH(Si), which leaves", "length_ang": 1.836, "bond_order": 0.6, "charge": -1.15, "hydrogen_bonds_accepted": 1}, {"atoms": "Si2–N1", "group": "NH₃", "length_ang": 2.014, "bond_order": 0.41, "charge": -0.74, "hydrogen_bonds_accepted": 0, "angle_from_the_leaving_atom": 89}, {"atoms": "Si2–O3", "group": "O(Si)", "length_ang": 1.761, "bond_order": 0.52, "charge": -1.02, "hydrogen_bonds_accepted": 0, "angle_from_the_leaving_atom": 88}, {"atoms": "Si2–O5", "group": "O(Si)", "length_ang": 1.772, "bond_order": 0.53, "charge": -1.0, "hydrogen_bonds_accepted": 1, "angle_from_the_leaving_atom": 97}, {"atoms": "Si2–F9", "group": "F", "length_ang": 1.731, "bond_order": 0.47, "charge": -0.66, "hydrogen_bonds_accepted": 0, "angle_from_the_leaving_atom": 89}, {"atoms": "Si2–O12", "group": "OH", "length_ang": 1.784, "bond_order": 0.55, "charge": -0.88, "hydrogen_bonds_accepted": 1, "angle_from_the_leaving_atom": 172}]}, {"point": "saddle 5", "what": "Between the two ends of its descents, H33 moves from N10 to N7.", "unstable_mode_per_cm": "1082i", "that_mode_mostly_changes": ["N7–H33", "N10–H33"], "free_energy_at_25_C_kJ_per_mol": {"ωB97M-V": 34.8, "PBE0-D3(BJ)": 35.1, "r²SCAN-D4": 21.7, "LC-ωPBE-D3(BJ)": 36.1, "ωB97M-V in C-PCM": 36.4}, "energy_without_thermal_terms_by_ωB97M-V_kJ_per_mol": -55.4, "centre": "Si2", "centre's_charge": 1.8, "centre's_neighbours": [{"atoms": "Si2–N7", "group": "NH(Si), which leaves", "length_ang": 1.883, "bond_order": 0.53, "charge": -1.06, "hydrogen_bonds_accepted": 1}, {"atoms": "Si2–N1", "group": "NH₃", "length_ang": 2.004, "bond_order": 0.41, "charge": -0.74, "hydrogen_bonds_accepted": 0, "angle_from_the_leaving_atom": 89}, {"atoms": "Si2–O3", "group": "O(Si)", "length_ang": 1.752, "bond_order": 0.55, "charge": -1.02, "hydrogen_bonds_accepted": 0, "angle_from_the_leaving_atom": 92}, {"atoms": "Si2–O5", "group": "O(Si)", "length_ang": 1.738, "bond_order": 0.57, "charge": -1.01, "hydrogen_bonds_accepted": 0, "angle_from_the_leaving_atom": 94}, {"atoms": "Si2–F9", "group": "F", "length_ang": 1.729, "bond_order": 0.48, "charge": -0.65, "hydrogen_bonds_accepted": 0, "angle_from_the_leaving_atom": 172}, {"atoms": "Si2–O12", "group": "OH", "length_ang": 1.791, "bond_order": 0.54, "charge": -0.85, "hydrogen_bonds_accepted": 2, "angle_from_the_leaving_atom": 88}], "other_changing_bonds": [{"atoms": "N7–H33", "length_ang": 1.352, "bond_order": 0.39}, {"atoms": "N10–H33", "length_ang": 1.264, "bond_order": 0.48}]}, {"point": "intermediate 5", "what": "an adduct", "molecules": "Si₄H₁₅N₂O₃F + NH₃ + 2 H₂O", "free_energy_at_25_C_kJ_per_mol": {"ωB97M-V": 1.4, "PBE0-D3(BJ)": 9.3, "r²SCAN-D4": -0.9, "LC-ωPBE-D3(BJ)": 7.8, "ωB97M-V in C-PCM": -4.0}, "energy_without_thermal_terms_by_ωB97M-V_kJ_per_mol": -97.6, "centre": "Si2", "centre's_charge": 1.81, "centre's_neighbours": [{"atoms": "Si2–N7", "group": "NH₂(Si), which leaves", "length_ang": 1.962, "bond_order": 0.44, "charge": -0.93, "hydrogen_bonds_accepted": 0}, {"atoms": "Si2–N1", "group": "NH₃", "length_ang": 1.964, "bond_order": 0.44, "charge": -0.75, "hydrogen_bonds_accepted": 0, "angle_from_the_leaving_atom": 177}, {"atoms": "Si2–O3", "group": "O(Si)", "length_ang": 1.748, "bond_order": 0.56, "charge": -1.03, "hydrogen_bonds_accepted": 0, "angle_from_the_leaving_atom": 90}, {"atoms": "Si2–O5", "group": "O(Si)", "length_ang": 1.73, "bond_order": 0.58, "charge": -1.03, "hydrogen_bonds_accepted": 0, "angle_from_the_leaving_atom": 90}, {"atoms": "Si2–F9", "group": "F", "length_ang": 1.737, "bond_order": 0.47, "charge": -0.63, "hydrogen_bonds_accepted": 0, "angle_from_the_leaving_atom": 89}, {"atoms": "Si2–O12", "group": "OH", "length_ang": 1.736, "bond_order": 0.58, "charge": -0.89, "hydrogen_bonds_accepted": 1, "angle_from_the_leaving_atom": 93}]}, {"point": "saddle 6", "what": "Between the two ends of its descents, Si2–N7 breaks.", "unstable_mode_per_cm": "56i", "that_mode_mostly_changes": ["Si2–N7"], "free_energy_at_25_C_kJ_per_mol": {"ωB97M-V": 14.6, "PBE0-D3(BJ)": 25.1, "r²SCAN-D4": 11.3, "LC-ωPBE-D3(BJ)": 27.2, "ωB97M-V in C-PCM": 8.8}, "energy_without_thermal_terms_by_ωB97M-V_kJ_per_mol": -73.3, "centre": "Si2", "centre's_charge": 1.86, "centre's_neighbours": [{"atoms": "Si2–N7", "group": "NH₂(Si), which leaves", "length_ang": 2.851, "bond_order": 0.09, "charge": -1.0, "hydrogen_bonds_accepted": 0}, {"atoms": "Si2–N1", "group": "NH₃", "length_ang": 1.944, "bond_order": 0.46, "charge": -0.75, "hydrogen_bonds_accepted": 0, "angle_from_the_leaving_atom": 84}, {"atoms": "Si2–O3", "group": "O(Si)", "length_ang": 1.678, "bond_order": 0.64, "charge": -1.03, "hydrogen_bonds_accepted": 0, "angle_from_the_leaving_atom": 174}, {"atoms": "Si2–O5", "group": "O(Si)", "length_ang": 1.71, "bond_order": 0.62, "charge": -1.02, "hydrogen_bonds_accepted": 0, "angle_from_the_leaving_atom": 85}, {"atoms": "Si2–F9", "group": "F", "length_ang": 1.683, "bond_order": 0.53, "charge": -0.6, "hydrogen_bonds_accepted": 0, "angle_from_the_leaving_atom": 74}, {"atoms": "Si2–O12", "group": "OH", "length_ang": 1.679, "bond_order": 0.69, "charge": -0.91, "hydrogen_bonds_accepted": 1, "angle_from_the_leaving_atom": 77}]}, {"point": "the products' complex", "molecules": "Si₃H₁₀NO₃F + SiH₅N + NH₃ + 2 H₂O", "free_energy_at_25_C_kJ_per_mol": {"ωB97M-V": -17.1, "PBE0-D3(BJ)": -12.0, "r²SCAN-D4": -21.2, "LC-ωPBE-D3(BJ)": -8.3, "ωB97M-V in C-PCM": -24.1}, "energy_without_thermal_terms_by_ωB97M-V_kJ_per_mol": -103.7, "centre": "Si2", "centre's_charge": 1.88, "centre's_neighbours": [{"atoms": "Si2–N7", "group": "NH₂(Si), which leaves", "length_ang": 3.996, "bond_order": 0, "charge": -1.02, "hydrogen_bonds_accepted": 1}, {"atoms": "Si2–N1", "group": "NH₃", "length_ang": 1.942, "bond_order": 0.45, "charge": -0.77, "hydrogen_bonds_accepted": 0}, {"atoms": "Si2–O3", "group": "O(Si)", "length_ang": 1.667, "bond_order": 0.67, "charge": -1.02, "hydrogen_bonds_accepted": 0}, {"atoms": "Si2–O5", "group": "O(Si)", "length_ang": 1.664, "bond_order": 0.68, "charge": -1.02, "hydrogen_bonds_accepted": 0}, {"atoms": "Si2–F9", "group": "F", "length_ang": 1.727, "bond_order": 0.48, "charge": -0.63, "hydrogen_bonds_accepted": 0}, {"atoms": "Si2–O12", "group": "OH", "length_ang": 1.657, "bond_order": 0.74, "charge": -0.92, "hydrogen_bonds_accepted": 1}]}], "barrier": {"at_25_C_kJ_per_mol": {"ωB97M-V": 49.9, "PBE0-D3(BJ)": 57.1, "r²SCAN-D4": 49.2, "LC-ωPBE-D3(BJ)": 59.6, "ωB97M-V in C-PCM": 46.0}, "range_over_the_methods_kJ_per_mol": 13.6, "that_range_as_percent_of_ωB97M-V's_barrier": 27, "by_ωB97M-V_it_runs": "from the separate reactants to saddle 1", "its_parts_by_ωB97M-V_kJ_per_mol": {"energy_in_a_vacuum": -131.6, "the_continuum": 93.4, "zero_point_energy": 17.6, "thermal_enthalpy": -8.3, "minus_T_times_entropy": 78.9}, "the_same_rise_by_the_structures'_B3LYP-D4_kJ_per_mol": 59.2}, "rates": [{"celsius": 25, "barrier_by_ωB97M-V_kJ_per_mol": 49.9, "log10_of_the_rate_per_second_with_1_mol_per_L_of_etchant_with_its_parts_together": {"ωB97M-V": 4.0, "PBE0-D3(BJ)": 2.8, "r²SCAN-D4": 4.2, "LC-ωPBE-D3(BJ)": 2.4, "ωB97M-V in C-PCM": 4.7}}, {"celsius": 80, "barrier_by_ωB97M-V_kJ_per_mol": 63.2, "log10_of_the_rate_per_second_with_1_mol_per_L_of_etchant_with_its_parts_together": {"ωB97M-V": 3.5, "PBE0-D3(BJ)": 2.5, "r²SCAN-D4": 3.7, "LC-ωPBE-D3(BJ)": 2.2, "ωB97M-V in C-PCM": 4.1}}], "another_path": {"mechanism": "associative: the centre takes a new group, and the bond breaks afterwards", "points": ["the reactants' complex", "saddle 1", "intermediate 1", {"point": "saddle 7", "what": "Between the two ends of its descents, H22 moves from N10 to N7.", "unstable_mode_per_cm": "1011i", "that_mode_mostly_changes": ["N10–H22", "N7–H22"], "free_energy_at_25_C_kJ_per_mol": {"ωB97M-V": 60.2, "PBE0-D3(BJ)": 53.5, "r²SCAN-D4": 47.4, "LC-ωPBE-D3(BJ)": 61.9, "ωB97M-V in C-PCM": 57.7}, "energy_without_thermal_terms_by_ωB97M-V_kJ_per_mol": -23.7, "centre": "Si2", "centre's_charge": 1.82, "centre's_neighbours": [{"atoms": "Si2–N7", "group": "NH₂(Si), which leaves", "length_ang": 1.818, "bond_order": 0.59, "charge": -1.04, "hydrogen_bonds_accepted": 0}, {"atoms": "Si2–N1", "group": "NH₂", "length_ang": 1.735, "bond_order": 0.78, "charge": -0.99, "hydrogen_bonds_accepted": 1, "angle_from_the_leaving_atom": 121}, {"atoms": "Si2–O3", "group": "O(Si)", "length_ang": 1.675, "bond_order": 0.67, "charge": -1.0, "hydrogen_bonds_accepted": 0, "angle_from_the_leaving_atom": 113}, {"atoms": "Si2–O5", "group": "O(Si)", "length_ang": 1.754, "bond_order": 0.54, "charge": -1.02, "hydrogen_bonds_accepted": 1, "angle_from_the_leaving_atom": 91}, {"atoms": "Si2–F9", "group": "F", "length_ang": 1.762, "bond_order": 0.44, "charge": -0.64, "hydrogen_bonds_accepted": 0, "angle_from_the_leaving_atom": 86}], "other_changing_bonds": [{"atoms": "N7–H22", "length_ang": 1.254, "bond_order": 0.47}, {"atoms": "N10–H22", "length_ang": 1.363, "bond_order": 0.38}]}, {"point": "intermediate 6", "what": "an adduct", "molecules": "Si₄H₁₃N₂O₂F + NH₃ + 3 H₂O", "free_energy_at_25_C_kJ_per_mol": {"ωB97M-V": 35.5, "PBE0-D3(BJ)": 37.3, "r²SCAN-D4": 34.4, "LC-ωPBE-D3(BJ)": 41.9, "ωB97M-V in C-PCM": 29.1}, "energy_without_thermal_terms_by_ωB97M-V_kJ_per_mol": -50.0, "centre": "Si2", "centre's_charge": 1.83, "centre's_neighbours": [{"atoms": "Si2–N7", "group": "NH₂(Si), which leaves", "length_ang": 1.975, "bond_order": 0.43, "charge": -0.95, "hydrogen_bonds_accepted": 0}, {"atoms": "Si2–N1", "group": "NH₂", "length_ang": 1.731, "bond_order": 0.78, "charge": -1.0, "hydrogen_bonds_accepted": 1, "angle_from_the_leaving_atom": 90}, {"atoms": "Si2–O3", "group": "O(Si)", "length_ang": 1.672, "bond_order": 0.65, "charge": -1.0, "hydrogen_bonds_accepted": 1, "angle_from_the_leaving_atom": 88}, {"atoms": "Si2–O5", "group": "O(Si)", "length_ang": 1.665, "bond_order": 0.67, "charge": -1.02, "hydrogen_bonds_accepted": 0, "angle_from_the_leaving_atom": 87}, {"atoms": "Si2–F9", "group": "F", "length_ang": 1.725, "bond_order": 0.48, "charge": -0.63, "hydrogen_bonds_accepted": 0, "angle_from_the_leaving_atom": 179}], "imaginary_modes_counted_as_real_per_cm": ["9i"]}, {"point": "saddle 8", "what": "Between the two ends of its descents, Si2–N7 breaks.", "unstable_mode_per_cm": "137i", "that_mode_mostly_changes": ["Si2–N7"], "free_energy_at_25_C_kJ_per_mol": {"ωB97M-V": 43.4, "PBE0-D3(BJ)": 48.3, "r²SCAN-D4": 44.4, "LC-ωPBE-D3(BJ)": 55.1, "ωB97M-V in C-PCM": 38.1}, "energy_without_thermal_terms_by_ωB97M-V_kJ_per_mol": -31.7, "centre": "Si2", "centre's_charge": 1.9, "centre's_neighbours": [{"atoms": "Si2–N7", "group": "NH₂(Si), which leaves", "length_ang": 2.535, "bond_order": 0.17, "charge": -0.98, "hydrogen_bonds_accepted": 0}, {"atoms": "Si2–N1", "group": "NH₂", "length_ang": 1.706, "bond_order": 0.82, "charge": -1.01, "hydrogen_bonds_accepted": 1, "angle_from_the_leaving_atom": 81}, {"atoms": "Si2–O3", "group": "O(Si)", "length_ang": 1.63, "bond_order": 0.72, "charge": -1.01, "hydrogen_bonds_accepted": 0, "angle_from_the_leaving_atom": 81}, {"atoms": "Si2–O5", "group": "O(Si)", "length_ang": 1.632, "bond_order": 0.71, "charge": -1.01, "hydrogen_bonds_accepted": 0, "angle_from_the_leaving_atom": 80}, {"atoms": "Si2–F9", "group": "F", "length_ang": 1.654, "bond_order": 0.57, "charge": -0.61, "hydrogen_bonds_accepted": 0, "angle_from_the_leaving_atom": 178}]}, "the products' complex"], "barrier_at_25_C_kJ_per_mol": {"ωB97M-V": 60.2, "PBE0-D3(BJ)": 53.5, "r²SCAN-D4": 47.4, "LC-ωPBE-D3(BJ)": 61.9, "ωB97M-V in C-PCM": 57.7}}, "net_reaction": {"about": "That bond's reaction with the neutral reagent, between separate molecules in the continuum with no explicit water, each at 1 mol/L but for water, which is pure. Against eight measured equilibria, ωB97M-V's net reactions are 28 kJ/mol (109%) too favourable for the four in which HF replaces a borate's OH, and 6 (47%) off on average for the rest. Against the NBS tables (Wagman et al., J. Phys. Chem. Ref. Data 11, Suppl. 2, 1982), ωB97M-V in SMD hydrates a lone HF 14 kJ/mol (43%) too weakly, and a water 4 kJ/mol (16%) too strongly, which by itself makes the side with HF too high.", "smiles": "F + N[Si](N[SiH3])(O[SiH3])O[SiH3] >> N[SiH3] + N[Si](F)(O[SiH3])O[SiH3]", "free_energy_at_25_C_kJ_per_mol": {"ωB97M-V": -71.6, "PBE0-D3(BJ)": -66.9, "r²SCAN-D4": -76.5, "LC-ωPBE-D3(BJ)": -64.8, "CCSD(T)": -72.2, "ωB97M-V in C-PCM": -73.5}, "energy_without_thermal_terms_by_ωB97M-V_kJ_per_mol": -61.8}, "other_saddles_or_held_points": {"about": "These are the structures' own B3LYP-D4 energies, with no thermal terms, above the reactants' complex. None is on the paths above.", "list": [{"between": ["an adduct", "an adduct"], "is_a_saddle": true, "energy_kJ_per_mol": 29.2, "changing_bonds_ang": ["N–H 1.37", "N–H 1.24"]}, {"between": ["intermediate 5", "an adduct"], "is_a_saddle": true, "energy_kJ_per_mol": 33.5, "changing_bonds_ang": ["Si–F 2.54"]}, {"between": ["intermediate 4", "an adduct"], "is_a_saddle": true, "energy_kJ_per_mol": 38.0, "changing_bonds_ang": ["Si–F 2.48"]}, {"between": ["the reactants' complex", "an adduct"], "is_a_saddle": true, "energy_kJ_per_mol": 50.0, "changing_bonds_ang": ["Si–O 2.30", "N–H 1.61", "O–H 1.04"]}]}, "starts_in_the_search": 9903, "series": ["Si–NHSiH₃, with NH₂ or OSiH₃ on the centre, in which what changes is the number of OSiH₃ groups on the centre", "Si(OSiH₃)₂(NH₂)–NHSiH₃ with each etchant"], "structures_ang": {"the separate cluster": ["N -2.306 1.366 0.286", "Si -0.895 0.457 0.051", "N -1.250 -1.200 -0.150", "Si -0.404 -2.537 0.558", "O 0.185 0.458 1.293", "Si 1.678 0.960 1.764", "O -0.136 1.143 -1.232", "Si 0.898 0.785 -2.461", "H -2.970 1.105 1.011", "H -2.308 2.371 0.128", "H -2.029 -1.437 -0.765", "H -0.885 -3.776 -0.101", "H -0.645 -2.656 2.021", "H 1.062 -2.414 0.361", "H 2.256 -0.073 2.655", "H 2.553 1.147 0.580", "H 1.569 2.243 2.499", "H 1.756 1.967 -2.706", "H 1.743 -0.380 -2.103", "H 0.127 0.470 -3.688"], "the reactants' complex": ["N -0.616 1.656 -1.192", "Si 0.398 0.297 -0.956", "O 1.729 0.871 -0.163", "Si 3.353 0.926 -0.496", "O 1.005 -0.417 -2.300", "Si 0.801 -0.806 -3.885", "N -0.439 -0.906 -0.106", "Si -0.310 -2.618 -0.311", "F -2.406 -0.253 1.939", "N 0.776 1.423 2.599", "O -0.472 -0.934 3.523", "O -1.675 2.225 1.470", "O -3.919 -0.791 -0.135", "H -0.185 2.522 -1.517", "H -1.495 1.506 -1.687", "H 3.593 1.681 -1.748", "H 3.997 1.615 0.645", "H 3.897 -0.446 -0.630", "H 1.580 0.133 -4.726", "H 1.293 -2.188 -4.094", "H -0.634 -0.724 -4.250", "H -1.092 -0.608 0.633", "H -1.128 -3.266 0.742", "H 1.097 -3.084 -0.191", "H -0.800 -3.063 -1.643", "H 1.295 1.989 3.276", "H 1.353 1.248 1.762", "H 0.485 0.511 3.021", "H -0.097 1.911 2.285", "H -0.096 -1.765 3.197", "H -1.252 -0.747 2.927", "H -1.352 2.139 0.543", "H -2.031 1.318 1.672", "H -3.293 -0.758 -0.873", "H -3.361 -0.598 0.664"], "saddle 1": ["N 1.360 -0.118 0.072", "Si 0.112 0.905 -0.556", "O -0.884 0.126 -1.611", "Si -2.356 -0.602 -1.602", "O 1.000 1.871 -1.593", "Si 1.034 2.191 -3.200", "N -0.628 2.105 0.416", "Si -0.445 3.812 0.245", "F -1.174 -0.464 0.952", "N -0.421 -3.000 0.903", "O -0.220 -0.223 3.352", "O 1.345 -2.539 -1.328", "O 1.057 -2.654 3.354", "H 1.219 -0.493 1.008", "H 2.291 0.296 0.019", "H -2.816 -0.604 -3.016", "H -2.288 -2.012 -1.155", "H -3.351 0.146 -0.799", "H 1.999 3.294 -3.422", "H -0.301 2.609 -3.697", "H 1.476 0.999 -3.968", "H -1.242 1.772 1.156", "H 0.952 4.273 0.468", "H -0.854 4.304 -1.097", "H -1.313 4.457 1.263", "H -0.836 -2.027 0.899", "H 0.145 -3.092 1.769", "H -1.154 -3.714 0.876", "H 0.199 -3.083 0.073", "H -0.614 -0.256 2.435", "H 0.354 0.557 3.351", "H 1.430 -1.643 -0.894", "H 2.232 -2.927 -1.282", "H 0.684 -1.738 3.409", "H 2.006 -2.531 3.201"], "intermediate 1": ["N 1.705 -0.491 0.284", "Si 0.205 -0.782 -0.572", "O 0.254 -1.671 -2.000", "Si 0.085 -3.254 -2.383", "O 0.339 0.749 -1.469", "Si 0.616 0.988 -3.066", "N -1.338 -0.291 0.054", "Si -2.329 0.983 -0.546", "F 0.063 -2.314 0.358", "N 0.788 0.227 2.900", "O -0.654 -2.276 2.965", "O 1.044 2.878 0.101", "O -0.410 2.760 2.426", "H 2.227 -1.313 0.583", "H 2.341 0.194 -0.119", "H 1.171 -4.089 -1.811", "H 0.153 -3.354 -3.863", "H -1.224 -3.798 -1.940", "H 0.700 2.458 -3.274", "H 1.902 0.391 -3.513", "H -0.473 0.471 -3.932", "H -1.796 -0.932 0.699", "H -3.651 0.849 0.130", "H -1.833 2.351 -0.261", "H -2.581 0.910 -2.011", "H 1.524 0.282 3.610", "H 1.213 0.038 1.946", "H 0.154 -0.566 3.116", "H 0.271 1.131 2.860", "H -0.444 -2.370 2.008", "H -1.622 -2.280 3.009", "H 0.826 3.668 -0.416", "H 0.766 2.118 -0.470", "H 0.096 2.874 1.582", "H -0.086 3.461 3.012"], "saddle 2": ["N 1.542 -0.420 0.122", "Si -0.053 -0.419 -0.726", "O -0.192 -1.395 -2.073", "Si -0.566 -2.970 -2.352", "O 0.404 0.968 -1.693", "Si 0.597 1.084 -3.319", "N -1.387 0.392 0.003", "Si -2.457 -0.192 1.225", "F -0.452 -1.836 0.305", "N 1.216 0.534 2.526", "O 0.659 -2.799 2.604", "O 0.927 3.236 -0.281", "O -0.261 3.137 2.183", "H 1.920 -1.356 0.284", "H 2.260 0.128 -0.357", "H 0.412 -3.886 -1.714", "H -0.515 -3.170 -3.821", "H -1.931 -3.303 -1.875", "H 0.995 2.488 -3.602", "H 1.668 0.191 -3.831", "H -0.657 0.803 -4.063", "H -1.554 1.343 -0.319", "H -3.251 -1.378 0.810", "H -1.776 -0.533 2.500", "H -3.416 0.910 1.514", "H 0.706 -0.156 3.084", "H 1.403 0.065 1.294", "H 0.664 1.405 2.506", "H 2.101 0.725 3.000", "H 0.240 -2.479 1.778", "H 0.500 -3.754 2.605", "H 0.647 3.978 -0.837", "H 0.725 2.425 -0.813", "H 0.099 3.200 1.264", "H -1.218 3.034 2.069"], "intermediate 2": ["N 0.050 1.893 -0.422", "Si -0.355 0.345 0.704", "O -1.592 1.248 1.365", "Si -2.652 0.916 2.583", "O -0.739 -1.080 1.615", "Si -1.217 -2.603 1.280", "N 1.254 0.362 1.318", "Si 1.877 -0.742 2.496", "F -0.760 -0.416 -0.723", "N 2.372 -1.557 -1.489", "O -2.054 2.559 -2.492", "O -0.614 0.386 -3.465", "O 1.915 0.916 -2.511", "H -0.766 2.189 -0.978", "H 0.805 1.704 -1.100", "H -1.950 0.621 3.855", "H -3.476 2.136 2.767", "H -3.551 -0.213 2.244", "H -1.259 -3.366 2.553", "H -2.573 -2.632 0.669", "H -0.279 -3.288 0.351", "H 1.902 1.086 1.015", "H 1.163 -0.699 3.797", "H 3.286 -0.331 2.745", "H 1.905 -2.155 2.038", "H 1.489 -1.897 -1.102", "H -2.942 2.227 -2.291", "H 2.689 -2.258 -2.162", "H 3.048 -1.561 -0.721", "H -1.598 1.805 -2.937", "H 0.333 2.702 0.138", "H -0.852 -0.135 -2.679", "H 0.320 0.641 -3.270", "H 2.149 -0.004 -2.152", "H 2.672 1.200 -3.042"], "saddle 3": ["N -0.817 1.766 -1.113", "Si -0.535 0.092 -0.170", "O -1.452 0.573 1.178", "Si -3.013 0.303 1.617", "O -0.148 -1.516 0.245", "Si -0.645 -3.021 -0.129", "N 1.097 0.596 0.207", "Si 2.211 -0.346 1.114", "F -1.841 -0.456 -1.114", "N 2.331 -2.360 -2.428", "O 0.176 4.009 0.552", "O 0.430 -0.388 -2.529", "O -0.085 2.377 2.762", "H -1.808 1.931 -1.307", "H -0.338 1.742 -2.018", "H -3.320 -1.147 1.669", "H -3.195 0.887 2.968", "H -3.959 0.960 0.679", "H 0.298 -3.981 0.502", "H -2.009 -3.302 0.392", "H -0.652 -3.272 -1.593", "H 1.367 1.565 0.061", "H 1.685 -0.831 2.419", "H 3.371 0.542 1.418", "H 2.762 -1.531 0.407", "H 1.938 -3.279 -2.645", "H 1.119 4.180 0.412", "H 3.132 -2.228 -3.050", "H 2.702 -2.416 -1.476", "H 0.135 3.496 1.396", "H -0.464 2.588 -0.591", "H 1.131 -1.111 -2.494", "H -0.315 -0.797 -2.995", "H -0.556 1.678 2.249", "H -0.736 2.699 3.404"], "intermediate 3": ["N 2.507 0.588 0.399", "Si 0.561 0.235 0.363", "O 0.403 1.586 1.454", "Si -0.878 1.975 2.387", "O 0.458 1.246 -1.075", "Si 0.444 2.884 -1.183", "N -1.166 -0.213 0.299", "Si -2.280 0.123 -0.951", "F 0.867 -0.870 1.664", "N -0.251 -3.376 -0.383", "O 0.960 -0.195 -3.314", "O 1.106 -1.216 -0.744", "O -0.639 -2.857 2.753", "H 2.999 -0.101 0.974", "H 2.711 1.508 0.797", "H -2.056 2.463 1.626", "H -1.322 0.853 3.258", "H -0.442 3.085 3.280", "H 0.376 3.209 -2.632", "H -0.717 3.517 -0.515", "H 1.691 3.480 -0.636", "H -1.470 -0.929 0.954", "H -3.589 -0.487 -0.581", "H -2.518 1.576 -1.167", "H -1.914 -0.432 -2.287", "H -1.118 -3.368 -0.925", "H 1.833 0.046 -3.658", "H -0.512 -3.427 0.607", "H 0.540 -2.121 -0.607", "H 0.743 0.504 -2.651", "H 2.932 0.558 -0.531", "H 1.110 -1.023 -1.709", "H 0.243 -4.241 -0.617", "H -1.505 -2.468 2.946", "H -0.107 -2.110 2.407"], "saddle 4": ["N -0.828 1.741 -1.201", "Si -0.472 -0.031 -0.415", "O -1.309 0.530 1.040", "Si -2.867 0.320 1.487", "O -0.182 -1.626 0.195", "Si -0.698 -3.133 -0.091", "N 1.163 0.485 0.077", "Si 2.149 -0.382 1.169", "F -2.017 -0.504 -1.083", "N 2.226 -1.922 -2.284", "O 0.298 3.967 0.498", "O 0.167 -0.494 -2.136", "O 0.058 2.246 2.618", "H -1.832 1.894 -1.322", "H -0.403 1.840 -2.126", "H -3.272 -1.108 1.549", "H -3.008 0.889 2.855", "H -3.824 1.040 0.606", "H 0.215 -4.085 0.598", "H -2.075 -3.380 0.418", "H -0.693 -3.469 -1.542", "H 1.433 1.455 -0.064", "H 1.507 -0.763 2.459", "H 3.309 0.492 1.517", "H 2.735 -1.640 0.623", "H 2.047 -2.792 -2.792", "H 1.241 4.070 0.303", "H 2.992 -1.438 -2.761", "H 2.556 -2.170 -1.347", "H 0.267 3.411 1.316", "H -0.472 2.517 -0.619", "H 1.117 -1.151 -2.197", "H -0.515 -0.916 -2.680", "H -0.411 1.565 2.066", "H -0.600 2.544 3.264"], "intermediate 4": ["N 0.306 2.438 -0.541", "Si 0.217 0.537 0.119", "O 1.283 0.019 -1.183", "Si 2.840 0.285 -1.556", "O 0.212 -1.065 0.875", "Si 0.789 -2.483 0.308", "N -1.203 0.246 -1.008", "Si -0.984 0.032 -2.704", "F -0.893 1.115 1.316", "N -2.006 -1.362 2.433", "O 1.206 3.123 2.792", "O 1.591 1.049 1.136", "O -2.922 -1.800 -0.193", "H 0.357 2.496 -1.561", "H -0.528 2.956 -0.256", "H 3.152 1.738 -1.665", "H 3.109 -0.335 -2.882", "H 3.796 -0.308 -0.584", "H 0.227 -2.865 -1.011", "H 0.388 -3.532 1.286", "H 2.272 -2.507 0.209", "H -2.008 0.834 -0.787", "H -0.175 1.081 -3.394", "H -2.339 0.098 -3.335", "H -0.416 -1.288 -3.070", "H -2.589 -1.607 1.602", "H 1.321 2.338 2.187", "H -2.373 -0.524 2.892", "H -1.982 -2.141 3.097", "H 0.256 3.147 2.976", "H 1.112 2.948 -0.172", "H 1.896 0.309 1.677", "H -1.052 -1.170 2.034", "H -2.231 -1.144 -0.510", "H -2.629 -2.661 -0.528"], "saddle 5": ["N 0.968 -1.924 -0.434", "Si -0.393 -0.484 -0.736", "O -1.548 -1.728 -0.307", "Si -3.081 -1.976 -0.795", "O -1.662 0.661 -1.051", "Si -1.825 2.152 -1.656", "N -0.193 0.025 1.066", "Si -1.241 -0.699 2.272", "F -0.354 -1.004 -2.385", "N 2.262 -0.071 1.965", "O 3.610 0.303 -0.673", "O 0.934 0.654 -1.127", "O 1.565 2.926 0.255", "H 1.937 -1.623 -0.555", "H 0.900 -2.361 0.489", "H -4.050 -0.997 -0.235", "H -3.494 -3.323 -0.316", "H -3.228 -1.959 -2.275", "H -3.269 2.421 -1.893", "H -1.109 2.332 -2.950", "H -1.322 3.201 -0.723", "H -0.298 1.044 1.107", "H -0.894 -2.127 2.453", "H -2.691 -0.543 2.019", "H -0.951 -0.004 3.558", "H 2.399 0.687 2.638", "H 4.043 1.162 -0.789", "H 2.483 -0.953 2.434", "H 2.921 0.063 1.183", "H 2.656 0.466 -0.888", "H 0.806 -2.670 -1.115", "H 0.978 0.801 -2.082", "H 1.077 -0.058 1.524", "H 0.771 3.479 0.281", "H 1.293 2.124 -0.257"], "intermediate 5": ["N 2.174 2.025 0.061", "Si 1.102 0.379 0.071", "O 2.488 -0.524 0.635", "Si 3.853 -1.051 -0.086", "O -0.261 1.276 -0.504", "Si -0.823 1.631 -1.989", "N 0.066 -1.284 -0.025", "Si 0.580 -2.663 0.998", "F 1.616 0.107 -1.566", "N -4.191 -0.023 -1.402", "O -1.911 1.289 2.370", "O 0.599 0.691 1.703", "O -2.687 -0.878 0.774", "H -2.013 1.126 3.319", "H 1.586 2.842 0.244", "H 3.604 -2.052 -1.156", "H 4.629 0.073 -0.679", "H 4.698 -1.697 0.952", "H -2.067 2.429 -1.834", "H 0.139 2.444 -2.783", "H -1.159 0.416 -2.780", "H 0.052 -1.577 -1.009", "H -0.536 -3.640 0.991", "H 1.775 -3.299 0.413", "H 0.808 -2.195 2.377", "H -4.226 0.997 -1.482", "H -3.810 -0.370 -2.285", "H -0.930 -1.068 0.201", "H 2.642 2.189 -0.835", "H -0.956 1.083 2.169", "H 2.902 2.018 0.781", "H 1.180 0.291 2.362", "H -5.161 -0.345 -1.355", "H -3.229 -0.544 0.002", "H -2.532 -0.097 1.349"], "saddle 6": ["N -0.320 -2.109 -0.620", "Si 0.778 -0.665 0.077", "O 2.184 -1.479 -0.341", "Si 3.749 -1.000 -0.401", "O 1.463 0.702 0.842", "Si 1.749 1.182 2.374", "N -1.714 0.450 0.899", "Si -2.464 -0.369 2.226", "F 0.418 -1.351 1.570", "N 0.857 2.866 -1.551", "O -2.035 0.194 -2.620", "O 0.286 0.203 -1.274", "O -3.306 -1.684 -1.086", "H -0.143 -2.986 -0.123", "H -1.337 -1.939 -0.573", "H 4.286 -0.699 0.951", "H 3.919 0.205 -1.254", "H 4.538 -2.113 -0.986", "H 0.493 1.547 3.080", "H 2.615 2.389 2.318", "H 2.451 0.149 3.181", "H -2.208 0.470 0.008", "H -1.670 -0.093 3.445", "H -2.505 -1.827 1.966", "H -3.868 0.060 2.494", "H 1.860 3.061 -1.525", "H -2.395 1.087 -2.521", "H 0.508 3.243 -2.435", "H 0.537 1.177 -1.305", "H -1.339 1.379 1.086", "H -0.108 -2.275 -1.607", "H 0.434 3.427 -0.807", "H -1.170 0.206 -2.124", "H -3.599 -2.406 -1.661", "H -2.946 -0.999 -1.702"], "the products' complex": ["N -0.232 -0.321 1.232", "Si 0.641 -0.562 -0.486", "O -0.338 0.667 -1.041", "Si -0.578 1.388 -2.497", "O 2.079 -0.195 0.269", "Si 3.618 0.065 -0.247", "N 0.512 2.475 2.108", "Si 0.829 3.498 0.740", "F 1.422 -0.684 -2.022", "N -1.052 -3.470 1.426", "O -2.407 -2.196 -1.745", "O 0.128 -2.133 -0.605", "O -3.140 -0.778 0.547", "H 0.108 -0.956 1.959", "H -0.056 0.645 1.568", "H 0.625 2.133 -2.944", "H -0.954 0.397 -3.537", "H -1.697 2.346 -2.333", "H 4.223 -1.178 -0.787", "H 3.685 1.126 -1.280", "H 4.402 0.500 0.935", "H 1.322 2.217 2.675", "H 1.858 2.850 -0.103", "H 1.324 4.860 1.091", "H -0.434 3.663 -0.018", "H -1.961 -3.059 1.655", "H -2.442 -1.703 -2.578", "H -1.232 -4.434 1.137", "H -0.234 2.779 2.736", "H -0.291 -2.596 0.195", "H -1.252 -0.449 1.151", "H -1.454 -2.207 -1.494", "H -0.526 -3.523 2.302", "H -2.956 -1.230 -0.310", "H -3.542 0.067 0.300"], "saddle 7": ["N 0.487 1.885 -1.470", "Si 0.741 0.631 -0.297", "O 2.198 -0.145 -0.018", "Si 3.525 0.151 0.903", "O 0.237 -0.615 -1.424", "Si 0.947 -2.040 -1.806", "N -0.566 0.153 0.873", "Si -1.259 1.365 1.972", "F 1.177 1.867 0.880", "N 0.502 -1.725 2.352", "O -2.246 2.523 -1.770", "O -3.012 -1.420 -0.099", "O -2.288 -0.194 -2.450", "H 0.927 2.787 -1.305", "H 0.555 1.625 -2.452", "H 3.197 0.142 2.351", "H 4.491 -0.943 0.633", "H 4.162 1.445 0.555", "H 0.026 -2.747 -2.735", "H 1.153 -2.909 -0.618", "H 2.250 -1.866 -2.497", "H -0.048 -0.737 1.590", "H -2.565 0.817 2.414", "H -0.389 1.526 3.156", "H -1.494 2.660 1.298", "H -0.210 -2.219 2.896", "H -1.317 -0.386 0.416", "H 0.971 -2.412 1.756", "H 1.195 -1.357 3.009", "H -1.284 2.362 -1.568", "H -2.649 2.742 -0.917", "H -2.780 -2.356 -0.198", "H -2.854 -1.027 -0.992", "H -2.429 0.760 -2.255", "H -1.351 -0.343 -2.182"], "intermediate 6": ["N -0.681 1.342 1.075", "Si 0.613 0.397 0.419", "O 0.965 -1.163 0.907", "Si 2.250 -1.847 1.682", "O 1.508 0.956 -0.868", "Si 2.838 1.906 -1.030", "N -0.632 -0.372 -0.908", "Si -0.109 -1.907 -1.665", "F 1.720 1.074 1.556", "N -1.752 -2.303 2.146", "O -3.198 -0.717 0.474", "O -0.877 3.557 -0.685", "O -1.012 1.837 -2.841", "H -0.534 1.750 1.996", "H -1.644 1.025 0.982", "H 2.247 -1.519 3.128", "H 3.529 -1.406 1.076", "H 2.114 -3.315 1.522", "H 2.626 3.242 -0.419", "H 4.037 1.277 -0.423", "H 3.075 2.079 -2.484", "H -0.786 0.353 -1.635", "H 1.346 -1.880 -1.910", "H -0.823 -2.028 -2.958", "H -0.497 -3.024 -0.783", "H -0.800 -2.080 1.846", "H -1.871 -3.313 2.047", "H -1.567 -0.521 -0.480", "H -1.812 -2.094 3.145", "H -2.749 -1.350 1.121", "H -3.823 -1.262 -0.027", "H -0.771 2.827 -0.017", "H -0.046 4.054 -0.648", "H -0.980 2.526 -2.133", "H -1.907 1.898 -3.207"], "saddle 8": ["N -0.009 1.367 1.090", "Si -1.244 0.417 0.395", "O -1.446 -1.126 0.881", "Si -2.263 -2.534 0.633", "O -1.657 0.675 -1.162", "Si -2.795 1.389 -2.113", "N 0.752 -0.623 -0.773", "Si 0.283 -1.298 -2.318", "F -2.536 1.140 1.133", "N 1.336 -1.770 2.525", "O 3.161 1.517 -0.754", "O 0.891 3.201 -0.870", "O 2.939 0.316 1.759", "H 0.933 0.994 1.210", "H -0.284 1.887 1.923", "H -1.297 -3.589 0.247", "H -3.273 -2.360 -0.438", "H -2.933 -2.919 1.897", "H -2.415 1.146 -3.523", "H -4.129 0.799 -1.848", "H -2.841 2.848 -1.851", "H 1.102 -1.314 -0.106", "H 0.162 -0.197 -3.296", "H 1.286 -2.272 -2.829", "H -1.003 -2.019 -2.179", "H 0.485 2.641 -0.159", "H 1.334 -1.895 3.540", "H 0.367 -1.600 2.245", "H 1.605 -2.672 2.123", "H 2.436 2.176 -0.811", "H 1.485 0.088 -0.869", "H 0.991 4.079 -0.473", "H 3.088 1.141 0.151", "H 2.365 -0.460 2.057", "H 3.124 0.826 2.561"]}, "run_times": ["search by a learned potential (OrbMol-v2) plus a model of solvation (35 atoms): 957 s on 32 vCPUs (AMD EPYC).", "convergence of saddles, with the descents to their ends, by B3LYP-D4 in C-PCM water, in PySCF, 12 runs (35 atoms): 665 to 1,873 s each on 16 vCPUs (AMD EPYC, Intel Xeon).", "relaxation of the lowest candidates by B3LYP-D4 in C-PCM water, in PySCF, 8 runs (35 atoms): 706 to 1,239 s each on 16 vCPUs (AMD EPYC, Intel Xeon).", "vibrations by B3LYP-D4 in C-PCM water, in PySCF, 16 runs (35 atoms): 1,165 to 2,410 s each on 32 vCPUs (AMD EPYC, Intel Xeon).", "def2-TZVPD single points in PySCF, in four functionals in SMD water, and in ωB97M-V also in C-PCM and a vacuum, 19 runs (35 atoms): 899 to 1,728 s each on 8 vCPUs (AMD EPYC).", "search by a learned potential (OrbMol-v2) plus a model of solvation, 3 runs (15 to 20 atoms): 150 to 397 s each on 16 vCPUs (AMD EPYC).", "relaxation of the lowest candidates by B3LYP-D4 in C-PCM water, in PySCF (20 atoms): 224 s on 8 vCPUs (Intel Xeon).", "vibrations by B3LYP-D4 in C-PCM water, in PySCF, 2 runs (15 to 20 atoms): 123 to 406 s each on 16 vCPUs (AMD EPYC).", "relaxation of the lowest candidates by B3LYP-D4 in C-PCM water, in PySCF, 4 runs (2 to 15 atoms): 12 to 225 s each on 4 vCPUs (AMD EPYC).", "vibrations by B3LYP-D4 in C-PCM water, in PySCF, 3 runs (2 to 15 atoms): 7 to 250 s each on 4 vCPUs (AMD EPYC).", "search by a learned potential (OrbMol-v2) plus a model of solvation, 2 runs (2 to 7 atoms): 11 to 22 s each on 4 vCPUs (AMD EPYC).", "def2-TZVPD single points in PySCF, in four functionals in SMD water, and in ωB97M-V also in C-PCM and a vacuum, 5 runs (2 to 20 atoms): 11 to 316 s each on 4 vCPUs (AMD EPYC)."]}